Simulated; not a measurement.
{"formula": "Cu6OF11", "space_group": "P1", "property": "magnetic ground state among collinear orders", "method": {"name": "r²SCAN", "program": "dft", "known_error": "On insulators without a U in our tests, it told rightly whether a magnet has a net moment or is an antiferromagnet in 124 of 135, missed measured ordered moments by 0.4 μB on average, and gave an order to 9 of 22 that really have none. Its competing phases and elements may have used any of our builds. Put on one zero, their energies agreed within 0.13 meV per atom in nine of ten, but about one magnetic run in fifty ended in another state."}, "notes": ["The moments are spins alone, and a site's is that within a sphere whose radius is about 0.4 of its atom's shortest bond.", "A label such as Cu1 counts that element's sites, in the structure's order."], "caution": "Some of these results are doubtful; see the notes after them.", "values": {"magnetic_order": "antiferromagnetic", "kind_of_order_is_decided_in_this_method": true, "net_moment_μB_per_formula_unit": 0.0, "site_moments_μB": {"Cu1": [0.73, -0.73], "Cu2": [0.57, -0.57], "Cu3": [0.95, -0.95], "Cu4": [0.73, -0.73], "Cu5": [0.75, -0.75], "Cu6": [0.76, -0.76], "O": [0.32, -0.32], "F3": [0.1, -0.1], "F4": [0.09, -0.09], "F7": [0.03, -0.03]}, "list_of_orders": [{"order": "spins opposed in none of the Cu1–Cu3 pairs at 3.09 Å, all of the Cu4–Cu5 pairs at 3.21 Å, all of the Cu2–Cu4 pairs at 3.22 Å, all of the Cu1–Cu6 pairs at 3.27 Å, none of the Cu5–Cu6 pairs at 3.43 Å, none of the Cu3–Cu5 pairs at 3.48 Å, all of the Cu4–Cu6 pairs at 3.51 Å and none of the Cu3–Cu4 pairs at 3.52 Å", "energy_meV_per_magnetic_atom": -14.2}, {"order": "spins opposed in none of the Cu1–Cu3 pairs at 3.09 Å, none of the Cu4–Cu5 pairs at 3.21 Å, all of the Cu2–Cu4 pairs at 3.22 Å, all of the Cu1–Cu6 pairs at 3.27 Å, all of the Cu5–Cu6 pairs at 3.43 Å, all of the Cu3–Cu5 pairs at 3.48 Å, all of the Cu4–Cu6 pairs at 3.51 Å and all of the Cu3–Cu4 pairs at 3.52 Å", "energy_meV_per_magnetic_atom": -13.3}, {"order": "spins opposed in none of the Cu1–Cu3 pairs at 3.09 Å, none of the Cu4–Cu5 pairs at 3.21 Å, none of the Cu2–Cu4 pairs at 3.22 Å, none of the Cu1–Cu6 pairs at 3.27 Å, all of the Cu5–Cu6 pairs at 3.43 Å, none of the Cu3–Cu5 pairs at 3.48 Å, all of the Cu4–Cu6 pairs at 3.51 Å and all of the Cu3–Cu4 pairs at 3.52 Å", "energy_meV_per_magnetic_atom": -12.9}, {"order": "the ground state's order (spins opposed in none of the Cu1–Cu3 pairs at 3.09 Å, none of the Cu4–Cu5 pairs at 3.21 Å, none of the Cu2–Cu4 pairs at 3.22 Å, all of the Cu1–Cu6 pairs at 3.27 Å, all of the Cu5–Cu6 pairs at 3.43 Å, all of the Cu3–Cu5 pairs at 3.48 Å, all of the Cu4–Cu6 pairs at 3.51 Å and all of the Cu3–Cu4 pairs at 3.52 Å)", "energy_meV_per_magnetic_atom": -11.3}, {"order": "spins opposed in all of the Cu1–Cu3 pairs at 3.09 Å, none of the Cu4–Cu5 pairs at 3.21 Å, all of the Cu2–Cu4 pairs at 3.22 Å, all of the Cu1–Cu6 pairs at 3.27 Å, all of the Cu5–Cu6 pairs at 3.43 Å, all of the Cu3–Cu5 pairs at 3.48 Å, all of the Cu4–Cu6 pairs at 3.51 Å and all of the Cu3–Cu4 pairs at 3.52 Å", "energy_meV_per_magnetic_atom": -0.6}, {"order": "parallel spins", "energy_meV_per_magnetic_atom": 0}]}, "structure": {"cell": {"a": 5.538, "b": 5.896, "c": 6.949, "alpha": 76.39, "beta": 72.77, "gamma": 69.45}, "sites": [["Cu", "1a", 0, 0, 0], ["Cu", "1a", 0.0057, 0.0065, 0.5204], ["Cu", "1a", 0.3135, 0.3122, 0.6797], ["Cu", "1a", 0.3307, 0.3353, 0.1787], ["Cu", "1a", 0.6593, 0.6623, 0.8432], ["Cu", "1a", 0.6645, 0.668, 0.3471], ["O", "1a", 0.1118, 0.0803, 0.7198], ["F", "1a", 0.0163, 0.6051, 0.6823], ["F", "1a", 0.2363, 0.2649, 0.967], ["F", "1a", 0.3085, 0.7146, 0.0091], ["F", "1a", 0.3614, 0.9485, 0.3511], ["F", "1a", 0.4238, 0.4008, 0.3946], ["F", "1a", 0.5566, 0.5715, 0.6385], ["F", "1a", 0.6448, 0.0518, 0.6745], ["F", "1a", 0.6865, 0.2793, 0.0229], ["F", "1a", 0.7583, 0.7442, 0.0536], ["F", "1a", 0.9114, 0.927, 0.3027], ["F", "1a", 0.9723, 0.392, 0.3345]], "relaxed_in": "r²SCAN", "starting_structure": "a calculated one from the Materials Project"}, "ground_state": {"method": "r²SCAN", "program": "dft", "energy_above_hull_meV_per_atom": 42}, "notes_on_the_results": {"notes": ["By their coarse meshes of k-points, the list's energies can be several meV off.", "Spins are parallel out to 3.22 Å, and opposed in all of the Cu1–Cu6 pairs at 3.28 Å and in all of the Cu2–Cu5 pairs at 3.30 Å. The spins form (012) layers 1.0 Å apart, three up and three down. The pairs that F bridges at over 140° are Cu–F–Cu at 3.53 Å (140°), all opposed.", "This is the lowest state found from 50 collinear starts. The list's distances and energies, per Cu, are from rougher runs with fewer k-points, on the structure relaxed from parallel spins. With the two compared states relaxed and with the full k-points, this state lies 23 meV per Cu below parallel spins. The order that is lowest in the list ends 5.1 meV per Cu above this one. The list leaves out further states, from −10.8 up.", "This order ends lower than in the list, after a relaxation that shifts atoms by up to 0.15 Å.", "Without a U, the gap in r²SCAN of a compound with moments on an open d shell can be several times too narrow."]}}